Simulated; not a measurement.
{"formula": "LaAgSnTe3", "space_group": "P2_1/m", "property": "Bader charges", "method": {"name": "r²SCAN+rVV10, with Bader's analysis of the density", "program": "our DFT code", "known_error": "In our tests on over 100 crystals, our DFT code's and VASP's mean charges of an element differed by 0.01 e in the median, and by about 0.3 e at most, in perchlorates, where our DFT code's match a calculation with all the electrons."}, "notes": ["Sites are numbered by element in the order of the structure's list, and are given only where an element's atoms differ by 0.05 e or more.", "A Bader charge is not an oxidation state: in a salt it's usually smaller, and in an alloy it also counts how the atoms share the space.", "Our own script averages the atoms' charges, and gives any maximum of the density on a bond between two like atoms of a non-metal or metalloid to those atoms.", "The values leave out spin–orbit coupling.", "The remaining notes are on the crystal's structure and ground state.", "r²SCAN+rVV10 puts Cu's and Ag's filled d levels too high, so such a compound's gap is typically 0.6 to 1.1 eV too narrow, and can close."], "values": {"mean_charges_e": {"Ag": 0.06, "La": 1.69, "Sn": 0.77, "Te": -0.84}, "charges_of_unlike_sites_e": {"Te1": -0.92, "Te2": -0.91, "Te3": -0.7}, "mean_basin_volumes_Å3": {"Ag": 20.8, "La": 23.9, "Sn": 24.7, "Te": 39.9}}, "structure": {"cell": {"a": 9.117, "b": 4.36, "c": 9.734, "beta": 102.48}, "sites": [["Ag", "2e", 0.0784, 0.25, 0.0772], ["La", "2e", 0.1764, 0.25, 0.7387], ["Sn", "2e", 0.6628, 0.25, 0.6546], ["Te", "2e", 0.0931, 0.25, 0.3746], ["Te", "2e", 0.5832, 0.25, 0.3354], ["Te", "2e", 0.7512, 0.25, 0.0018]], "relaxed_in": "r²SCAN+rVV10", "starting_structure": "a calculated one from the Alexandria database"}, "ground_state": {"method": "r²SCAN+rVV10", "program": "our DFT code", "energy_above_hull_meV_per_atom": 41, "magnetic_order": "none"}, "run_times": {"this_property": ["Our DFT code, r²SCAN+rVV10 single point with Bader charges (12 atoms, 100 k-points): 13 s on 16 vCPUs (AMD EPYC)."]}}